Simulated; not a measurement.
{"formula": "Y2RuRh", "space_group": "Fm-3m", "property": "Bader charges", "method": {"name": "r²SCAN, with Bader's analysis of the density", "program": "our DFT code", "known_error": "In our tests on over 100 crystals, our DFT code's and VASP's mean charges of an element differed by 0.01 e in the median, and by about 0.3 e at most, in perchlorates, where our DFT code's match a calculation with all the electrons."}, "notes": ["A Bader charge is not an oxidation state: in a salt it's usually smaller, and in an alloy it also counts how the atoms share the space.", "Our own script averages the atoms' charges, and gives any maximum of the density on a bond between two like atoms of a non-metal or metalloid to those atoms.", "Electrons between the atoms, as in an electride, count as an atom's unless the density has a maximum there."], "structure": {"cell": {"a": 6.803}, "sites": [["Y", "8c", 0.25, 0.25, 0.25], ["Ru", "4a", 0, 0, 0], ["Rh", "4b", 0.5, 0.5, 0.5]], "relaxed_in": "r²SCAN", "starting_structure": "a calculated one from the Open Quantum Materials Database"}, "values": {"mean_charges_e": {"Y": 1.56, "Ru": -1.53, "Rh": -1.58}, "mean_basin_volumes_Å3": {"Y": 14.4, "Ru": 25.1, "Rh": 24.8}}, "ground_state": {"method": "r²SCAN", "program": "our DFT code", "energy_above_hull_meV_per_atom": 9, "magnetic_order": "none"}, "run_times": {"this_property": ["Our DFT code, r²SCAN single point with Bader charges (4 atoms, 14×14×14 k-mesh): 10 s on 4 vCPUs (Intel Xeon)."]}}